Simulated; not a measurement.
{"formula": "Ba6Pt2S", "space_group": "R-3", "property": "Bader charges", "method": {"name": "r²SCAN, with Bader's analysis of the density", "program": "our DFT code", "known_error": "In our tests on over 100 crystals, our DFT code's and VASP's mean charges of an element differed by 0.01 e in the median, and by about 0.3 e at most, in perchlorates, where our DFT code's match a calculation with all the electrons."}, "notes": ["A Bader charge is not an oxidation state: in a salt it's usually smaller, and in an alloy it also counts how the atoms share the space.", "Our own script averages the atoms' charges, and gives any maximum of the density on a bond between two like atoms of a non-metal or metalloid to those atoms.", "Electrons between the atoms, as in an electride, count as an atom's unless the density has a maximum there.", "The values leave out spin–orbit coupling."], "structure": {"cell": {"a": 7.92, "c": 23.165}, "sites": [["Ba", "18f", 0.012, 0.3133, 0.9116], ["Pt", "6c", 0, 0, 0.1745], ["S", "3a", 0, 0, 0]], "relaxed_in": "r²SCAN", "starting_structure": "a calculated one from the Alexandria database"}, "values": {"mean_charges_e": {"Ba": 0.9, "Pt": -1.87, "S": -1.54}, "mean_basin_volumes_Å3": {"Ba": 47.0, "Pt": 47.3, "S": 38.4}, "electrons_outside_the_atoms_per_formula_unit": 0.12}, "ground_state": {"method": "r²SCAN", "program": "our DFT code", "energy_above_hull_meV_per_atom": 94, "magnetic_order": "none"}, "notes_on_the_results": {"notes": ["The density has maxima away from the nuclei, whose 0.12 electrons per formula unit belong to no atom."]}, "run_times": {"this_property": ["Our DFT code, r²SCAN single point with Bader charges (9 atoms, 245 k-points): 6 s on 16 vCPUs (AMD EPYC)."]}}